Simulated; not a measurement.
{"title": "The resistivity that dilute Ge adds to TaSi2", "method": "Plane-wave PAW DFT in our DFT code, at 570 eV with a Fermi–Dirac smearing of 0.1 eV. In a small cell of 72 sites, r²SCAN relaxed each defect from one or more shaken starts with no symmetry, and the lowest end was searched for lower electronic and magnetic states in each functional but LAK, which is run without spin, and only where r²SCAN finds no moment. A moment that gains under 0.01 eV is dropped. That form, and up to two within 0.2 eV of it, were then relaxed with their symmetry held in a large cell of 243 sites at the crystal's own lattice, which chose between them. The resistivity is that of a lone defect in the infinite metal, to all orders in the large cell's self-consistent potential (on 3×3×3 k-points), and is averaged over its equivalent sites and orientations. One at.% is one defect for each 100 of the crystal's atoms. PBEsol, RPBE and LAK take the same structure, scaled to their own volume of the crystal. It's the cold, dilute limit, with no phonons, clusters or Kondo effect, and with no spin–orbit coupling unless that is named.", "our tests": "In our r²SCAN tests on about ten symmetric defects in six good metals, a denser mesh or a smearing of 0.04 eV changed the resistivity by at most 2%, and a cell of half the size by at most 4% (or 5% for one very weak scatterer). On 28 impurities' places, about twice as many fresh starts of the same kinds found nothing lower by more than about 0.01 eV, but other kinds of start often did. The functionals' spread is no bound on the error. Where H, B, C, N, O, F, P, S, Cl or Ar stands for a host atom, it was also searched from farther off that site. That found a lower form or pair at about one site in five, as their records say. Other guests had that search only in a few roomy hosts. About 600 of the searched sites also had a wider search in VASP, which led to a still lower form or pair at about 4% of them, so some of the rest probably have one too.", "lab check": "This method passed its lab check on elemental metals. The main method differed from the measured residual resistivities of 67 solutes and vacancies, in 12 elemental metals, by 30% on average, where our limit for passing is 35%. The 6 vacancies were off by a factor of 1.6 on average (5 too high), and the 12 solutes in cobalt by a factor of 1.6 on average (11 too low). The worst was a magnetic solute, too low by a factor of 4.9 in r²SCAN, but within a quarter in three other functionals. The main method differed from 6 less certain values, among them Ru's only two, by a factor of 2.3 on average. We found no measurement for Rh, Ir or a compound.", "host": {"formula": "TaSi2", "structure": "C40", "space group": "P6_222 (180)", "a, b and c in r²SCAN, Å": [4.776, 4.776, 6.56]}, "defects": [{"defect": "Ge on the Ta site", "the added resistivity in the dilute limit, in µΩ·cm per at.%, as a mean over directions": {"r²SCAN": 65.5, "PBEsol": 64.4, "RPBE": 64.1, "LAK": 64.0}, "the methods' range, as % of their mean": 2, "that resistivity along each axis, in r²SCAN": {"a": 82.7, "c": 30.9}, "that resistivity from the small cell, in r²SCAN": {"relaxed": 64.1, "with the host's atoms left on their sites": 59.3, "relaxed, with spin–orbit coupling": 62.9}, "the relaxed defect, in r²SCAN": {"nearest atoms' distances from it, Å (and those of their sites in the perfect crystal)": ["1 Si at 2.53 (2.30)", "2 Si at 2.55 (2.52)", "2 Si at 2.63 (2.51)", "2 Si at 2.74 (2.78)", "2 Ta at 2.91 (2.93)", "2 Si at 3.01 (3.01)"], "largest move of a host atom, Å": 0.23, "distance from the site's middle, Å": 0.53, "swelling of the crystal at a fixed number of sites, Å³, from the stress": 4.9, "Bader charge, e": -0.13, "host atoms' median Bader charges, e": {"Ta": 0.94, "Si": -0.47}}, "search": {"starts": 1}}, {"defect": "Ge on the Si site", "the added resistivity in the dilute limit, in µΩ·cm per at.%, as a mean over directions": {"r²SCAN": 0.949, "PBEsol": 0.928, "RPBE": 0.869, "LAK": 0.882}, "the methods' range, as % of their mean": 9, "that resistivity along each axis, in r²SCAN": {"a": 1.17, "c": 0.5}, "that resistivity from the small cell, in r²SCAN": {"relaxed": 0.878, "with the host's atoms left on their sites": 0.379, "relaxed, with spin–orbit coupling": 0.917}, "the relaxed defect, in r²SCAN": {"nearest atoms' distances from it, Å (and those of their sites in the perfect crystal)": ["2 Si at 2.59 (2.55)", "2 Ta at 2.62 (2.60)", "1 Si at 2.68 (2.64)", "2 Ta at 2.75 (2.73)", "1 Ta at 2.82 (2.81)", "2 Si at 2.84 (2.82)", "2 Si at 3.17 (3.16)"], "largest move of a host atom, Å": 0.04, "swelling of the crystal at a fixed number of sites, Å³, from the stress": 2.4, "Bader charge, e": -0.53, "host atoms' median Bader charges, e": {"Ta": 0.94, "Si": -0.47}}, "search": {"starts": 1}}], "where it sits": {"about": "Each place's energy over the lowest one's, in eV, with any host atom that it replaces returned to the crystal. Vibrations are left out, and this doesn't say how much dissolves. The energies depend on the host's chemical potentials, and are given at the two outer bounds, where one of its own point defects costs nothing. A compound that forms a second phase first can stop an eV or more short of either. A functional is left out if those defects lack it, or if in it they would form by themselves. A place that is lowest at both bounds is lowest at any composition, and otherwise these don't settle it. From the small cell to the large one, the difference between the host's two chemical potentials moves in r²SCAN by about 0.3 eV at the bound that is rich in Si, so these energies may not have converged.", "at the bound that is rich in Ta": {"on the Ta site": {"r²SCAN": 6.66, "PBEsol": 6.26, "RPBE": 5.9}, "on the Si site": {"r²SCAN": 0.0, "PBEsol": 0.0, "RPBE": 0.0}}, "at the bound that is rich in Si": {"on the Ta site": {"r²SCAN": 0.42, "PBEsol": 0.04, "RPBE": 0.27}, "on the Si site": {"r²SCAN": 0.0, "PBEsol": 0.0, "RPBE": 0.0}}, "halfway between those": {"on the Ta site": {"r²SCAN": 3.54, "PBEsol": 3.15, "RPBE": 3.08}, "on the Si site": {"r²SCAN": 0.0, "PBEsol": 0.0, "RPBE": 0.0}}}, "series": ["The resistivity of Ge in place of an atom in conductors for wiring", "The resistivity of foreign atoms on the Ta site of TaSi2", "The resistivity of foreign atoms on the Si site of TaSi2"], "structures, in r²SCAN": {"crystal": {"primitive vectors, Å": [[4.7755, 0.0, 0.0], [-2.3878, 4.1357, 0.0], [0.0, 0.0, 6.5604]], "atoms, Å": ["Ta -1.1939 2.0679 1.0934", "Ta 1.1939 2.0679 5.467", "Ta 2.3878 0 3.2802", "Si 2.3878 2.8239 3.2802", "Si -1.2517 3.4798 5.467", "Si 1.2517 3.4798 1.0934", "Si 0 1.3119 3.2802", "Si 3.6394 0.6559 5.467", "Si 1.1361 0.6559 1.0934"], "supercell, in primitive vectors": [[3, 0, 0], [0, 3, 0], [0, 0, 3]]}, "Ge on the Ta site": {"place in the crystal, Å": [-1.194, 2.068, 1.093], "nearest atoms, from there": ["Ge 0.457 0.264 0", "Si -1.163 0.63 2.183", "Si -0.036 -1.322 -2.183", "Si 1.145 -0.757 2.239", "Si -0.083 1.37 -2.239", "Si -2.338 1.374 -0.031", "Si 0.021 -2.712 0.031", "Si -2.453 -1.416 0", "Si 2.449 -1.453 -0.037", "Si -0.034 2.847 0.037", "Si 2.644 1.527 0", "Ta 2.377 0.034 -2.178", "Ta 1.217 2.041 2.178", "Ta -1.208 -2.081 2.232", "Ta -2.406 -0.006 -2.232", "Si -1.186 3.357 2.201", "Si 2.315 -2.705 -2.201", "Si -2.345 2.726 -2.198", "Si 1.189 -3.394 2.198", "Si -3.583 -0.768 2.193", "Si -2.457 -2.72 -2.193", "Si 3.612 0.745 2.206", "Si 2.451 2.756 -2.206", "Si -0.061 1.404 4.372", "Si 1.185 -0.755 -4.372", "Si 0.043 -1.423 4.412", "Si -1.211 0.749 -4.412"]}, "Ge on the Si site": {"place in the crystal, Å": [2.388, 2.824, 3.28], "nearest atoms, from there": ["Ge 0 -0.018 0", "Si -1.156 0.672 -2.215", "Si 1.156 0.672 2.215", "Ta -1.206 -0.76 2.207", "Ta 1.206 -0.76 -2.207", "Si 0 2.659 0", "Ta -2.401 1.323 -0.002", "Ta 2.401 1.323 0.002", "Ta 0 -2.842 0", "Si -2.404 -1.526 0.009", "Si 2.404 -1.526 -0.009", "Si -1.138 1.969 2.186", "Si 1.138 1.969 -2.186", "Si 1.251 -2.17 2.187", "Si -1.251 -2.17 -2.187", "Ta -1.197 3.381 -2.19", "Ta 1.197 3.381 2.19", "Ta -3.58 -0.755 -2.187", "Ta 3.58 -0.755 2.187", "Si -3.641 0.657 2.187", "Si 3.641 0.657 -2.187", "Si -1.254 -3.481 2.19", "Si 1.254 -3.481 -2.19", "Si -1.137 0.658 4.378", "Si 1.137 0.658 -4.378", "Ta -1.193 -0.758 -4.377", "Ta 1.193 -0.758 4.377"]}}, "run_times": ["r²SCAN relaxation of the perfect crystal in our DFT code (9 atoms): 12 s on 8 vCPUs (AMD EPYC).", "r²SCAN relaxations from several starts, without symmetry, in our DFT code, 2 runs (72 atoms): 491 to 758 s each on 16 vCPUs (AMD EPYC).", "r²SCAN search for lower electronic states in our DFT code, 2 runs (72 atoms): 372 to 648 s each on 16 vCPUs (AMD EPYC 9R45, Intel Xeon 6975P-C).", "PBEsol stresses of the perfect crystal, for its volume, in our DFT code (9 atoms): 28 s on 8 vCPUs (AMD EPYC).", "PBEsol search for lower electronic states in our DFT code, 2 runs (72 atoms): 477 to 479 s each on 16 vCPUs (AMD EPYC 9755, Intel Xeon).", "RPBE stresses of the perfect crystal, for its volume, in our DFT code (9 atoms): 27 s on 8 vCPUs (AMD EPYC).", "RPBE search for lower electronic states in our DFT code, 2 runs (72 atoms): 158 to 327 s each on 16 vCPUs (AMD EPYC, Intel Xeon 6975P-C).", "r²SCAN relaxation in our DFT code, in which at least one calculation stopped for want of memory, 2 runs: 420 to 535 s each on 16 vCPUs (Intel Xeon, Intel Xeon 6975P-C).", "r²SCAN relaxation in our DFT code, 2 runs (243 atoms): 22 to 32 s each on one H100.", "r²SCAN residual resistivity in our DFT code, 6 runs (72 to 243 atoms): 146 to 1,527 s each on 16 vCPUs (AMD EPYC, AMD EPYC 9755, Intel Xeon, Intel Xeon 6975P-C).", "PBEsol residual resistivity in our DFT code, 2 runs (243 atoms): 1,282 to 1,578 s each on 16 vCPUs (AMD EPYC 9755, Intel Xeon).", "RPBE residual resistivity in our DFT code, in which at least one calculation stopped for want of memory: 558 s on 16 vCPUs (Intel Xeon).", "RPBE residual resistivity in our DFT code (243 atoms): 30 s on one H100.", "LAK stresses of the perfect crystal, for its volume, in our DFT code (9 atoms): 35 s on 8 vCPUs (AMD EPYC).", "LAK residual resistivity in our DFT code, in which at least one calculation stopped for want of memory, 2 runs: 371 to 468 s each on 16 vCPUs (Intel Xeon).", "LAK residual resistivity in our DFT code, 2 runs (243 atoms): 41 to 42 s each on one H100.", "r²SCAN+SOC residual resistivity in our DFT code, in which at least one calculation stopped for want of memory, 2 runs: 130 to 144 s each on 16 vCPUs (Intel Xeon 6975P-C).", "r²SCAN+SOC residual resistivity in our DFT code, 2 runs (72 atoms): 41 to 45 s each on one H100.", "r²SCAN single point on the perfect supercell in our DFT code, 2 runs (72 to 243 atoms): 21 to 67 s each on 16 vCPUs (AMD EPYC).", "PBEsol single point on the perfect supercell in our DFT code (243 atoms): 89 s on 16 vCPUs (AMD EPYC).", "RPBE single point on the perfect supercell in our DFT code (243 atoms): 66 s on 16 vCPUs (AMD EPYC).", "r²SCAN stresses of the perfect crystal, for its volume, in our DFT code (9 atoms): 31 s on 8 vCPUs (AMD EPYC).", "RPBE residual resistivity in our DFT code (243 atoms): 4,701 s on 16 vCPUs (Intel Xeon)."]}